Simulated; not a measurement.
{"formula": "UOBr3", "space_group": "P4_2/mnm", "property": "band gap", "method": {"name": "HSE06, without phonons or spin–orbit coupling", "program": "dft", "known_error": "We have no test on such magnets, and in our tests on four magnetic dioxides of actinides HSE06 missed the measured gap by 0.3 eV on average."}, "notes": ["Whether the gap is direct is judged in the zone of the magnetic cell, which is twice as large as the crystal's primitive cell and folds its bands.", "Spin–orbit coupling, which is left out, splits a partly filled f shell, and may change this gap markedly.", "The remaining notes are on the crystal's structure and ground state.", "A partly filled 5f shell has several states in r²SCAN, and a calculation can end in one that is up to 0.1 eV per atom above the lowest, with another gap and another ranking of the magnetic orders.", "The ground state's moments on uranium are the spins alone, without the orbital moments that spin–orbit coupling brings. The real moments on uranium, and their order, may be quite different, or they may vanish.", "r²SCAN puts the filled 5f levels of uranium too high and the empty ones too low, so the real gap may be much wider than r²SCAN's, as it was by 1.5 to 2 eV in our tests of three dioxides.", "r²SCAN+rVV10 can choose the wrong magnetic order, or give one to a crystal that really has none."], "caution": "The crystal's structure or ground state is in some doubt; see the notes after the results.", "structure": {"cell": {"a": 12.056, "c": 4.09}, "sites": [["U", "4f", 0.1275, 0.1275, 0], ["O", "4g", 0.3787, 0.6213, 0], ["Br", "4g", 0.1098, 0.8902, 0], ["Br", "8i", 0.1159, 0.3463, 0]], "relaxed_in": "r²SCAN+rVV10", "starting_structure": "a guess, made by putting other elements into another crystal's structure, and relaxing or resizing it with learned potentials"}, "values": {"band_gap_eV": 2.56, "gap_type": "direct", "least_direct_gap_eV": 2.56, "band_gap_with_spin_orbit_eV": null}, "ground_state": {"method": "r²SCAN+rVV10", "program": "dft", "energy_above_hull_meV_per_atom": 6, "band_gap_eV": 1.32, "band_gap_with_spin_orbit_eV": 1.06, "magnetic_order": "antiferromagnetic"}, "notes_on_the_results": {"notes": ["HSE06 with spin–orbit coupling isn't set up here for magnets. The change that the coupling makes in r²SCAN+rVV10 would leave a gap of 2.29 eV, but what it does to this partly filled shell there needn't hold in HSE06.", "The remaining notes are on the crystal's structure and ground state.", "The crystal's relaxation moved far from the starting structure.", "The crystal lies 6 meV per atom above another structure of this formula, one built by analogy with a form of PaOBr₃, in space group C2/m.", "The ground state's band edges weren't searched for again with spin–orbit coupling, so its gap with that may be too wide."]}, "run_times": {"this_property": ["HSE06 single point with band energies, 2 runs (40 atoms, 4 k-points, bands at 4 k-points, spin-polarised): 17 to 21 min each on 32 vCPUs (Intel Xeon).", "PBEsol+U single point, 2 runs (40 atoms, 2 k-points, spin-polarised): 35 to 61 s each on 4 vCPUs (Intel Xeon).", "PBEsol+U search for the lowest filling of the orbitals (40 atoms, 2 k-points, spin-polarised, light settings): 6.0 min on 4 vCPUs (Intel Xeon).", "Together these used 21 vCPU-hours."]}}